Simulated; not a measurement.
{"formula": "Zn3O(SO4)2", "space_group": "P2_1/m", "property": "point defect", "of": {"defect": "interstitial Cu"}, "method": {"name": "HSE06 supercell at one k-point, with the atoms held where r²SCAN left them after a search in PBEsol, and corrected for its size", "program": "VASP 6.6.1, with our DFT code for the band gap and the permittivities, and pydefect 0.10.1 for the correction"}, "notes": ["Charges from +3 to −1 were calculated, in a supercell of 84 atoms whose images lie 9.9 Å apart. There, at one mean-value k-point, away from Γ, VASP relaxed 14 defect structures with PBEsol, and then, with r²SCAN, the best at each charge that the defect held. A relaxation stops, often at its first step in the second functional, once it is predicted to gain under 4 meV more in the first or 8 meV in the second, and that gain is counted. One that runs out of steps may have up to 50 meV left. The size correction (after Kumagai and Oba) uses a static permittivity of 7.2 to 14.0 by axis.", "VASP then ran HSE06 on five of the defect's structures and on the perfect cell, with the atoms held. Those are the states that were stable in r²SCAN or might become so, with any other spin that lay lowest in PBEsol but that neither of the two could hold, and the hybrid hasn't tested any other charge. The valence-band top is the perfect cell's highest level, moved by r²SCAN's step from its k-point to the true top, and the gap of 5.6 eV is HSE06's by our DFT code.", "Where Cu has a partly filled d or f shell, its levels are less sure, since its structures and spins come from semilocal functionals, and a hybrid too can misplace such a shell.", "Each charge's spin was chosen at a k-point that splits degenerate levels, and in PBEsol unless another came close there, so a higher one may be the true one. Only its likeliest places were calculated, so a lower one may have been missed. Only the nearest neighbours are listed, so longer bonds may be left out.", "The remaining notes are on the crystal's structure and ground state.", "The gap in r²SCAN is typically 20 to 30% too narrow, by our tests."], "caution": "Some of these results are doubtful; see the notes after them.", "structure": {"cell": {"a": 7.397, "b": 6.651, "c": 7.934, "beta": 117.83}, "sites": [["Zn", "2a", 0, 0, 0], ["Zn", "2e", 0.1662, 0.25, 0.7778], ["Zn", "2e", 0.3743, 0.25, 0.2572], ["S", "2e", 0.5556, 0.25, 0.7143], ["S", "2e", 0.8489, 0.25, 0.3], ["O", "2e", 0.1301, 0.25, 0.008], ["O", "2e", 0.3983, 0.25, 0.5135], ["O", "2e", 0.4529, 0.25, 0.8351], ["O", "2e", 0.6333, 0.25, 0.2556], ["O", "2e", 0.9775, 0.25, 0.506], ["O", "4f", 0.1085, 0.5698, 0.7869], ["O", "4f", 0.3108, 0.5703, 0.2422]], "relaxed_in": "r²SCAN", "starting_structure": "a measured one from the Crystallography Open Database"}, "values": {"host_band_gap_eV": 5.62, "stable_charges": [2, 1, -1], "transition_levels": [{"charges": "+2/+1", "above_valence_band_eV": 1.98, "below_conduction_band_eV": 3.64}, {"charges": "+1/-1", "above_valence_band_eV": 4.45, "below_conduction_band_eV": 1.17}]}, "ground_state": {"method": "r²SCAN", "program": "our DFT code", "energy_above_hull_meV_per_atom": 6, "magnetic_order": "none"}, "notes_on_the_results": {"notes": ["As the Fermi level rises through the gap, the defect's charge goes from +2 to +1, then −1. (+2/+1) lies 1.98 eV above the valence-band top and 3.64 eV below the conduction-band bottom. (+1/−1) lies 4.45 eV above the valence-band top and 1.17 eV below the conduction-band bottom. It takes more than one electron at once (negative U), and there the charge 0 lies 0.47 eV higher.", "Counting from the valence-band top, the study from r²SCAN's energies, in the same gap, has (+2/+1) at 2.01 eV; (+1/−1) at 4.26 eV.", "At a charge of +1, it has 2 O at 1.93 Å. At a charge of +2, with one unpaired electron and 76% of the atoms' spin on one Cu, it has 4 O at 1.95 to 1.98 Å. At a charge of −1, it has 4 O at 2.21 to 2.56 Å and 2 Zn at 2.29 to 2.45 Å, and 2 O atoms have moved 1.3 to 1.6 Å off their sites.", "HSE06 often makes so wide a gap too narrow, by a few tenths of an eV or, in the widest, by over 2 eV, so levels may lie further from one edge or both than is given, and one just inside the true gap may be missed."], "on_the_method": {"known_error": "This sort of defect wasn't checked systematically, but donors' levels deeper than 0.1 eV were 0.3 eV from measured ones on average, and anion vacancies' 0.5 eV."}}, "run_times": {"this_property": ["Our DFT code, r²SCAN single point (28 atoms, 36 k-points): 11 s on 4 vCPUs (AMD EPYC).", "Our DFT code, HSE06 single point (28 atoms, 20 k-points): 59 s on 16 vCPUs (AMD EPYC).", "Our DFT code, r²SCAN single point with band energies (28 atoms, 64 k-points, bands at 4 k-points): 9 s on 16 vCPUs (AMD EPYC).", "Our DFT code, r²SCAN DFPT Γ-point phonons, permittivity and Born charges with their ground state (28 atoms, 36 k-points, further k-points of its own for the field's response): 91 s on 16 vCPUs (AMD EPYC).", "pydefect, finite-size charge corrections, 19 runs: 2 to 3 s each on 4 vCPUs (AMD EPYC), summing to 52 s.", "Its runs, timed or not, include those on the perfect crystal, and the semilocal search for the defect's structures."]}}